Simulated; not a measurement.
{"formula": "Ag2GeTeO6", "space_group": "R3", "property": "Raman spectrum", "method": {"name": "harmonic modes at Γ, from force constants, Born charges and Raman tensors by perturbation theory in r²SCAN, with Placzek's formula for a powder's areas at 532 nm and 300 K, off resonance", "program": "The DFT code, with our own scripts for the modes, their symmetries and their areas", "known_error": "In our tests on 40 insulators, half of 110 measured Raman lines were met within 1.4%, and nine in ten within 7%; the line of largest area was the one that is measured strongest in 8 of 10 crystals (whose spectra we took from memory), and no efficiency was set against a measured one."}, "notes": ["Strongest means of largest area. Widths aren't calculated, and a narrow line may stand taller.", "Only a few kinds of bond are examined in naming a mode's motion, so it may also stretch others.", "Stability away from Γ wasn't calculated.", "The values leave out spin–orbit coupling.", "The remaining notes are on the crystal's structure and ground state.", "r²SCAN puts Cu's and Ag's filled d levels too high, so such a compound's gap is typically 0.8 to 1.5 eV too narrow, and can close."], "caution": "Some of these results are doubtful; see the notes after them.", "structure": {"cell": {"a": 5.115, "c": 17.043}, "sites": [["Ag", "3a", 0, 0, 0], ["Ag", "3a", 0, 0, 0.2862], ["Ge", "3a", 0, 0, 0.4788], ["Te", "3a", 0, 0, 0.8062], ["O", "9b", 0.0096, 0.3891, 0.0786], ["O", "9b", 0.0504, 0.7169, 0.5388]], "relaxed_in": "r²SCAN", "starting_structure": "a calculated one, made by putting other elements into a structure from the Materials Project or the Crystallography Open Database and relaxing it with the learned potential PET-OMat"}, "values": {"lines_allowed_by_symmetry": 18, "strongest_line_cm-1": 682, "strongest_line_percent_of_area": 67, "strongest_line_efficiency_1e-9_per_cm_per_sr": 1600, "total_efficiency_1e-9_per_cm_per_sr": 2400, "lines": [{"frequency_cm-1": 79, "symmetry": "E", "area_percent_of_strongest": 3, "kinetic_energy_and_motion": "Ag 87%"}, {"frequency_cm-1": 82, "symmetry": "E", "area_percent_of_strongest": 2, "kinetic_energy_and_motion": "Ag 71%"}, {"frequency_cm-1": 91, "symmetry": "A", "area_percent_of_strongest": "<1", "kinetic_energy_and_motion": "Ag 98%"}, {"frequency_cm-1": 124, "symmetry": "A", "area_percent_of_strongest": "<1", "kinetic_energy_and_motion": "Ag 54%, O 25%"}, {"frequency_cm-1": 175, "symmetry": "A", "area_percent_of_strongest": "<1", "kinetic_energy_and_motion": "Ge 55%, Te 39%"}, {"frequency_cm-1": 225, "symmetry": "E", "area_percent_of_strongest": 9, "kinetic_energy_and_motion": "O 99%"}, {"frequency_cm-1": 301, "symmetry": "A", "area_percent_of_strongest": "<1", "kinetic_energy_and_motion": "O 88%"}, {"frequency_cm-1": 311, "symmetry": "A", "area_percent_of_strongest": 5, "kinetic_energy_and_motion": "O 99%"}, {"frequency_cm-1": 312, "symmetry": "E", "area_percent_of_strongest": "<1", "kinetic_energy_and_motion": "O 84%"}, {"frequency_cm-1": 339, "symmetry": "E", "area_percent_of_strongest": "<1", "kinetic_energy_and_motion": "Ge 57%, Te 35%"}, {"frequency_cm-1": 433, "symmetry": "E", "area_percent_of_strongest": "<1", "kinetic_energy_and_motion": "O 93%; stretches Ge–O"}, {"frequency_cm-1": 514, "symmetry": "E", "area_percent_of_strongest": 1, "kinetic_energy_and_motion": "O 89%; stretches Ge–O and Te–O"}, {"frequency_cm-1": 554, "symmetry": "A", "area_percent_of_strongest": "<1", "kinetic_energy_and_motion": "O 77%, Ge 16%; stretches Ge–O"}, {"frequency_cm-1": 570, "symmetry": "E", "area_percent_of_strongest": "<1", "kinetic_energy_and_motion": "O 100%; stretches Te–O"}, {"frequency_cm-1": 636, "symmetry": "A", "area_percent_of_strongest": 2, "kinetic_energy_and_motion": "O 90%; stretches Te–O"}, {"frequency_cm-1": 651, "symmetry": "A", "area_percent_of_strongest": 4, "kinetic_energy_and_motion": "O 97%; stretches Ge–O"}, {"frequency_cm-1": 681, "symmetry": "E", "area_percent_of_strongest": 18, "kinetic_energy_and_motion": "O 96%; stretches Te–O"}, {"frequency_cm-1": 682, "symmetry": "A", "area_percent_of_strongest": 100, "kinetic_energy_and_motion": "O 100%; stretches Te–O"}], "optical_modes_by_where_symmetry_allows_them": {"Raman and infrared": "9A + 9E"}, "mean_electronic_permittivity": 4.38}, "ground_state": {"method": "r²SCAN", "program": "dft", "energy_above_hull_meV_per_atom": 0, "magnetic_order": "none"}, "notes_on_the_results": {"notes": ["In the vibration at 682 cm⁻¹, with the largest move of an atom taken as 0.1 Å, the first-order changes of length include +0.07 to +0.10 Å for Te–O (1.93 to 1.95 Å long) and −0.08 to −0.01 Å for Ag–O (2.38 to 2.70 Å long, and changing most at 2.65).", "For the three strongest lines, the sites with at least 15% of the kinetic energy are: O1 (63%) and O2 (36%) in the A line at 682 cm⁻¹; O1 (52%) and O2 (44%) in the E line at 681 cm⁻¹; O1 (51%) and O2 (49%) in the E line at 225 cm⁻¹. An element's sites are numbered in the structure's order.", "With a least direct gap of only 0.85 eV in r²SCAN, the Raman strengths are rough, and in our test a gap of 1.2 eV gave ZnO the wrong strongest line. They grow fast as a gap narrows, so any error in the gap shows in them, and a laser of 2.33 eV that is near the real gap, or above it, gives other strengths, by resonance.", "Polar modes are given at their transverse frequencies, with only the Raman area that is scattered within about 15 cm⁻¹ of those. Their longitudinal and oblique waves scatter at other frequencies, up to 699 cm⁻¹, and are left out of the lines, the total and the shares."]}, "run_times": {"this_property": ["r²SCAN DFPT Γ-point phonons, permittivity and Born charges with their ground state (10 atoms, 196 k-points, further k-points of its own for the field's response): 1.8 min on 4 vCPUs (AMD EPYC 9R45).", "r²SCAN DFPT Raman tensors and χ⁽²⁾ with their ground state (10 atoms, 5×5×5 k-mesh, 9×9×9 k-mesh for the density and further k-points of its own for the field's response): 6.7 min on 16 vCPUs (AMD EPYC).", "Together these used 1.9 vCPU-hours."]}}